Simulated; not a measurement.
{"formula": "C4H4ClN3", "space_group": "P2_1/c", "property": "refractive index and optical absorption", "method": {"name": "r²SCAN+rVV10 by independent particles, moved to HSE06's gap, without excitons, local fields, phonons or spin–orbit coupling", "program": "dft", "known_error": "In our tests on three crystals of molecules or rare-gas atoms the refractive index was 6 to 9% too high, partly because their relaxed cells are denser than the measured ones."}, "notes": ["Local fields, which are strong in a molecule or a molecular ion, would lower the index most along its bonds, and can halve the birefringence.", "The onsets rest on HSE06's gap, which is too narrow in such crystals, and leave out excitons, which lower a real edge and so take back much of that error, or reverse it. In our two tests, that gap lay 0.3 and 0.4 eV above the measured edge of absorption.", "Coordinates of k are in the reciprocal axes of the conventional cell.", "The remaining notes are on the crystal's structure and ground state.", "In a crystal of molecules, the gap in r²SCAN+rVV10 was typically 35 to 45% narrower than by G₀W₀ in our tests."], "caution": "The crystal's structure or ground state is in some doubt; see the notes after the results.", "structure": {"cell": {"a": 7.057, "b": 6.555, "c": 10.996, "beta": 104.2}, "sites": [["C", "4e", 0.1772, 0.2181, 0.1331], ["C", "4e", 0.269, 0.1274, 0.7177], ["C", "4e", 0.2817, 0.5615, 0.0383], ["C", "4e", 0.3228, 0.5484, 0.1692], ["H", "4e", 0.0373, 0.5576, 0.6148], ["H", "4e", 0.1341, 0.0298, 0.2695], ["H", "4e", 0.2926, 0.151, 0.8179], ["H", "4e", 0.3906, 0.6744, 0.2274], ["N", "4e", 0.1263, 0.0395, 0.176], ["N", "4e", 0.1398, 0.2454, 0.0079], ["N", "4e", 0.1932, 0.0811, 0.4619], ["Cl", "4e", 0.3461, 0.7187, 0.4704]], "relaxed_in": "r²SCAN+rVV10", "starting_structure": "a measured one from the Crystallography Open Database"}, "values": {"refractive_index_at_long_wavelengths": 1.85, "electronic_permittivity": 3.43, "refractive_index_at_589_nm": 1.91, "refractive_index_at_589_nm_by_polarisation": {"nearly perpendicular to the bc plane": 1.66, "at 7° from c": 1.96, "along b": 2.1}, "birefringence_at_long_wavelengths": 0.389, "birefringence_at_589_nm": 0.442, "abbe_number": 17, "onset_of_direct_absorption_at_1_per_μm_eV": 3.46, "onset_above_band_gap_eV": 0.04, "onset_of_direct_absorption_at_10_per_μm_eV": 3.89, "direct_absorption_at_589_nm_per_μm": 0, "efficiency_of_an_ideal_solar_cell_0.5_μm_thick_by_direct_absorption_percent": 1.4}, "ground_state": {"method": "r²SCAN+rVV10", "program": "dft", "energy_above_hull_meV_per_atom": 341, "magnetic_order": "none"}, "notes_on_the_results": {"notes": ["Every transition is moved up by 0.85 eV, which makes the least direct gap 3.42 eV, as in HSE06. That is also its band gap.", "The transition across r²SCAN+rVV10's least direct gap, at the zone-boundary point k = (0.5, 0, 0), is forbidden or nearly so: its Kane energy 2|p|²/m is under 0.01 eV. The first transition at that point whose mean Kane energy is 1 eV or more lies 1.71 eV higher.", "Some polarisation reaches 1 per μm at 3.45 eV, and at 3.57 eV all of them do, a spread of 0.12 eV. The first polarisation lies along c and the last nearly perpendicular to the bc plane, 82° apart.", "Up to 10 eV, the mean ε₂, smoothed by 0.1 eV, has 7 peaks, of which the lowest in energy and the most prominent are 2.5 at 4.0 eV, 4.7 at 5.1 eV, 2.0 at 7.3 eV and 2.6 at 8.1 eV.", "The remaining notes are on the crystal's structure and ground state.", "Its volume ends 8% smaller and its cell's a ends 6% shorter than in the measured structure from which it began. The calculation leaves out thermal and zero-point expansion.", "Another structure of this formula, a measured one (COD 2233704) in space group P2_1/c too, made of separate C₄H₄N₃Cl molecules whose atoms are bonded differently, lies 94 meV per atom below the crystal."]}, "run_times": {"this_property": ["HSE06 single point with band energies (48 atoms, 24 k-points, bands at 5 k-points): 41 s on 32 vCPUs (Intel Xeon).", "r²SCAN+rVV10 single point with independent-particle optics (48 atoms, 36 k-points, 18-point k-mesh for the optics, 202 bands, k·p interpolation between the k-points): 30 s on 16 vCPUs (Intel Xeon).", "r²SCAN+rVV10 single point with independent-particle optics (48 atoms, 36 k-points, 1 k-point for the optics, 68 empty bands): 29 s on 16 vCPUs (Intel Xeon).", "Together these used 38 vCPU-minutes."]}}